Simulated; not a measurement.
{"formula": "Sc2In3PuTe6", "space_group": "C2/m", "property": "relaxed structure and formation energy", "method": {"name": "r²SCAN+rVV10", "program": "dft", "known_error": "On compounds of Pa to Cm in our tests, with or without rVV10, it missed over 50 measured formation enthalpies by 0.07 to 0.08 eV per atom and 147 volumes by 2.2% on average."}, "notes": ["A learned potential took the relaxation's first steps, and DFT finished it. No distortion of lower symmetry was looked for, except any that an order of spins or orbitals brings, so the crystal may be unstable against one.", "The values with spin–orbit coupling rest on a further run, with no atom moved and the spins started along c. All the others leave it out. With Pa to Cm we haven't tested the coupling's effect on the formation energy against measurement, and it can differ much between functionals and between programs.", "The hull is built from a list of measured and predicted phases of these elements, in the same method. Most of those were relaxed by a learned potential and then loosely by DFT, which in a few left the potential's cell as it was.", "In our tests the cohesive energies of 22 transition metals missed by 0.4 eV per atom on average, and a compound carries its elements' errors in proportion.", "In our tests the cohesive energies of Th to Cm missed by up to 1 eV per atom.", "The density takes Pu's mass number as 244.", "A label such as In1 counts that element's sites, in the structure's order.", "Our list of phases has no other structure of this formula, so none was compared.", "A partly filled 5f shell has several states in r²SCAN, and a calculation can end in one that is up to 0.1 eV per atom above the lowest, with another gap and another ranking of the magnetic orders.", "The moments on plutonium are the spins alone, without the orbital moment, which opposes the spin and is usually as large or larger. The real moments on plutonium, and their order, may be quite different, or they may vanish. With five 5f electrons plutonium's real moment is about 1 μB at most, and with six it is zero, so a larger spin here doesn't mean a larger real moment.", "Plutonium has no stable isotope, so this crystal is radioactive.", "Its gap is called direct or indirect in the zone of the magnetic cell, which is twice as large as the crystal's primitive cell and folds its bands.", "r²SCAN+rVV10 can choose the wrong magnetic order, or give one to a crystal that really has none."], "caution": "Some of these results are doubtful; see the notes after them.", "values": {"formation_energy_eV_per_atom": -0.972, "energy_above_hull_meV_per_atom": 40, "cohesive_energy_eV_per_atom": 3.9, "band_gap_eV": 0.17, "gap_is_direct": false, "least_direct_gap_eV": 0.29, "density_g_per_cm3": 6.33, "volume_Å3_per_atom": 31.55, "magnetic_order": "antiferromagnetic", "kind_of_order_is_decided_in_this_method": true, "net_moment_μB_per_formula_unit": 0.0, "formation_energy_with_spin_orbit_eV_per_atom": -0.955, "band_gap_with_spin_orbit_eV": 0.17, "dimensions_of_bonding": 3, "is_polar": false, "nearest_neighbours_Å": {"Sc–Te": 2.95, "Pu–Te": 3.11, "In–Te": 3.26}, "neighbours": {"Sc": "6 Te (2 at 2.95 and 4 at 2.97 Å) [ScTe₆ octahedron, angles 86 to 94°]", "In1": "6 Te (2 at 3.26 and 4 at 3.37 Å) [InTe₆ octahedron, angles 78 to 102°]", "In2": "6 Te (2 at 3.28 and 4 at 3.38 Å) [InTe₆ octahedron, angles 78 to 104°]", "Pu": "6 Te (2 at 3.11 and 4 at 3.13 Å) [PuTe₆ octahedron, angles 86 to 94°]", "Te1": "2 Sc at 2.95 Å, 1 Pu at 3.11 Å and 3 In (1 at 3.26 and 2 at 3.38 Å)", "Te2": "2 Sc at 2.97 Å, 1 Pu at 3.13 Å and 3 In (1 at 3.28, 1 at 3.37 and 1 at 3.38 Å)"}, "lowest_mixture_of_other_formulas": [{"formula": "Sc2Te3", "space_group": "Fddd", "share_of_atoms": 0.417, "formation_energy_eV_per_atom": -1.442, "structure_is_from": "the Materials Project"}, {"formula": "In4Te3", "space_group": "Pnnm", "share_of_atoms": 0.324, "formation_energy_eV_per_atom": -0.377, "structure_is_from": "the Materials Project"}, {"formula": "Pu3Te4", "space_group": "I-43d", "share_of_atoms": 0.194, "formation_energy_eV_per_atom": -1.486, "structure_is_by_analogy": true}, {"formula": "In", "share_of_atoms": 0.065}], "energy_above_that_mixture_meV_per_atom": 40}, "structure": {"cell": {"a": 7.481, "b": 12.866, "c": 8.244, "beta": 107.39}, "sites": [["Sc", "4g", 0, 0.1677, 0], ["In", "2c", 0, 0, 0.5], ["In", "4h", 0, 0.3385, 0.5], ["Pu", "2b", 0, 0.5, 0], ["Te", "4i", 0.2188, 0, 0.2121], ["Te", "8j", 0.2485, 0.325, 0.2185]], "relaxed_in": "r²SCAN+rVV10", "before_relaxation": {"source": "a calculated one from the Alexandria database", "space_group": "C2/m", "cell": {"a": 7.493, "b": 12.954, "c": 8.335, "beta": 107.43}, "sites": [["Sc", "4g", 0, 0.1679, 0], ["In", "2c", 0, 0, 0.5], ["In", "4h", 0, 0.3387, 0.5], ["Pu", "2b", 0, 0.5, 0], ["Te", "4i", 0.2203, 0, 0.2108], ["Te", "8j", 0.2469, 0.3255, 0.2159]]}}, "notes_on_the_results": {"notes": ["Through its 6 Te, Sc shares edges with 3 Sc, 6 In and 3 Pu, and corners with 6 In. Through its 6 Te, each In shares edges with 4 Sc, 6 In and 2 Pu, and corners with 4 Sc and 2 Pu. Through its 6 Te, Pu shares edges with 6 Sc and 6 In, and corners with 6 In.", "The formation energy is relative to hcp Sc (ferromagnetic in r²SCAN+rVV10, unlike the real metal; the moments lower that metal by about 40 meV per Sc atom), fcc In, distorted δ-Pu (not its usual form, antiferromagnetic in r²SCAN+rVV10, unlike the real metal) and trigonal Te.", "Spin–orbit coupling changes the gap by at most a third, and on average narrows the direct gaps by under a third of the least one, so the bands are taken not to be inverted by it. Its band edges weren't searched for again with spin–orbit coupling, so its gap with that may be too wide.", "In r²SCAN+rVV10, a gap as narrow as this crystal's is often half the real one, or less."]}, "run_times": {"relaxation_and_ground_state": ["The learned potential PET-OMat, first guess at the structure, which DFT may not use (12 atoms): 7 s on 4 vCPUs (AMD EPYC).", "r²SCAN+rVV10 single point (12 atoms, 3×3×3 k-mesh, spin-polarised): 4.1 min on 4 vCPUs (Intel Xeon).", "r²SCAN+rVV10 single point, 11 runs (spin-polarised, light settings): from 83 s (12 atoms, 135 k-points) to 4.7 min (24 atoms, 90 k-points) on 16 vCPUs (Intel Xeon), summing to 30 min.", "r²SCAN+rVV10 relaxation, 5 runs (spin-polarised): from 6.6 min (12 atoms, 294 k-points, 4 steps) to 11 min (24 atoms, 147 k-points, 2 steps) on 16 vCPUs (Intel Xeon), summing to 45 min.", "r²SCAN+rVV10 single point with band energies, 3 runs (24 atoms, spin-polarised): from 2.9 min (24 k-points, bands at 14 k-points) to 7.0 min (147 k-points, bands at 82 k-points) on 16 vCPUs (Intel Xeon), summing to 16 min.", "r²SCAN+rVV10+SOC single point with band energies (24 atoms, 24 k-points, bands at 14 k-points): 34 min on 16 vCPUs (Intel Xeon).", "Together these used 34 vCPU-hours."]}}